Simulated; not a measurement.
{"formula": "Ti3MoNi", "space_group": "Cmcm", "property": "plasma frequency and Fermi velocity", "method": {"name": "r²SCAN", "program": "The DFT code and BoltzTraP2 26.3.1", "known_error": "In our tests on 28 metals, its plasma frequencies missed the measured ones by 13% in the median and were mostly too high, most of all in the magnets Fe and FeSn, at 1.7 and 2.6 times the measured."}, "notes": ["BoltzTraP2 interpolated the bands from 1625 irreducible k-points. The sums over the Fermi surface are at 300 K, without spin–orbit coupling. The plasma frequency is Drude's, unscreened. All electrons are taken to have one mean free path λ, which isn't calculated. Correlations that make electrons heavier are left out."], "structure": {"cell": {"a": 4.345, "b": 15.725, "c": 4.352}, "sites": [["Ti", "4c", 0, 0.0568, 0.25], ["Ti", "4c", 0, 0.2497, 0.25], ["Ti", "4c", 0, 0.4421, 0.25], ["Mo", "4c", 0, 0.8474, 0.25], ["Ni", "4c", 0, 0.6511, 0.25]], "relaxed_in": "r²SCAN", "starting_structure": "a calculated one from the Alexandria database"}, "values": {"plasma_frequency_eV": 2.93, "rms_fermi_velocity_1e5_m_per_s": 2.43, "resistivity_times_mean_free_path_1e-16_ohm_m2": 15.2, "lowest_plasma_frequency_eV": 1.98, "highest_plasma_frequency_eV": 3.3, "resistivity_times_mean_free_path_along_best_axis_1e-16_ohm_m2": 12.3, "resistivity_times_mean_free_path_along_worst_axis_1e-16_ohm_m2": 28.5}, "ground_state": {"method": "r²SCAN", "program": "dft", "energy_above_hull_meV_per_atom": 16, "magnetic_order": "none"}, "notes_on_the_results": {"notes": ["The plasma frequency is 3.30 eV along a, 3.30 along c and 1.98 along b, with a root mean square of 2.93. On their own k-mesh, these sums have 0.82 states per eV and atom at the Fermi level.", "The resistivity times λ is 12.3 × 10⁻¹⁶ Ω m² along c, 12.5 along a and 28.5 along b, with a harmonic mean of 15.2."]}, "run_times": {"this_property": ["r²SCAN single point with band energies, 8 runs (10 atoms, 320 k-points): from 9 s (bands at 112 k-points) to 27 s (bands at 813 k-points) on 16 vCPUs (AMD EPYC), summing to 2.5 min.", "BoltzTraP2, band interpolation and Boltzmann transport, 4 runs (10 atoms, 10 bands): from 5 s (240 irreducible k-points) to 20 s (1,625 irreducible k-points) on 4 vCPUs (AMD EPYC), summing to 37 s.", "Together these used 42 vCPU-minutes."]}}